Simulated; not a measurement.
{"formula": "Li2O", "space_group": "Pnma", "property": "Seebeck coefficient against doping and temperature", "of": {"carriers": "holes"}, "method": {"name": "Boltzmann equation at a constant relaxation time, on HSE06's bands with spin–orbit coupling, as our own script fitted them to its levels and r²SCAN's", "program": "The DFT code and BoltzTraP2 26.3.1"}, "notes": ["BoltzTraP2 interpolated the bands from 199 k-points that symmetry leaves distinct, and misses further points near the edges by about 2 meV.", "Each mass is that of one parabolic band with as many holes and the same conductivity or Seebeck coefficient.", "The values without an axis are for grains of all orientations side by side.", "While one sign of carrier conducts, the coefficient depends on how the relaxation time changes with energy, and not on its length. The second set of values has scattering in proportion to the density of states, which in doped crystals missed measurements by more, nearly always falling short, and sometimes had the wrong sign.", "Doping only moves the Fermi level in the static crystal's bands, which is crude at 10²¹ per cm³. Phonon drag and polarons are left out, and whether the crystal can be so doped or so heated isn't calculated.", "The remaining notes are on the crystal's structure and ground state.", "The gap in r²SCAN is typically 20 to 30% too narrow, by our tests."], "caution": "Some of these results are doubtful; see the notes after them.", "structure": {"cell": {"a": 5.054, "b": 3.089, "c": 5.813}, "sites": [["Li", "4c", 0.011, 0.25, 0.159], ["Li", "4c", 0.141, 0.25, 0.5799], ["O", "4c", 0.2541, 0.25, 0.9005]], "relaxed_in": "r²SCAN", "starting_structure": "a calculated one from the Materials Cloud three-dimensional crystals database, as copied in the data set Massive Atomic Diversity"}, "values": {"net_doping_per_cm3": [1e+18, 1e+19, 1e+20, 1e+21], "seebeck_coefficient_microvolt_per_K": {"300 K": [674, 477, 288, 127], "600 K": [785, 587, 390, 204], "900 K": [843, 645, 447, 255]}, "seebeck_coefficient_with_scattering_by_density_of_states_microvolt_per_K": {"300 K": [568, 372, 190, 79], "600 K": [699, 501, 307, 137], "900 K": [766, 567, 370, 184]}, "seebeck_coefficient_by_axis_microvolt_per_K": {"a": {"300 K": [636, 439, 251, 112], "600 K": [762, 564, 368, 191], "900 K": [826, 628, 431, 241]}, "b": {"300 K": [739, 540, 340, 138], "600 K": [803, 604, 406, 210], "900 K": [851, 652, 454, 259]}, "c": {"300 K": [661, 464, 278, 130], "600 K": [793, 595, 399, 217], "900 K": [860, 662, 464, 273]}}, "conductivity_over_relaxation_time_1e18_per_ohm_m_s": {"300 K": [0.014, 0.14, 1.4, 13], "600 K": [0.012, 0.12, 1.2, 12], "900 K": [0.011, 0.11, 1.1, 10]}, "conductivity_over_relaxation_time_by_axis_1e18_per_ohm_m_s": {"a": {"300 K": [0.021, 0.21, 2.0, 14], "600 K": [0.015, 0.15, 1.4, 13], "900 K": [0.012, 0.12, 1.2, 11]}, "b": {"300 K": [0.014, 0.14, 1.5, 19], "600 K": [0.017, 0.17, 1.7, 17], "900 K": [0.016, 0.16, 1.6, 15]}, "c": {"300 K": [0.0061, 0.061, 0.58, 5.2], "600 K": [0.0053, 0.053, 0.52, 5.1], "900 K": [0.0049, 0.05, 0.49, 4.9]}}, "fermi_level_below_the_valence_band_top_eV": {"300 K": [-0.13, -0.07, 0.0, 0.08], "600 K": [-0.33, -0.21, -0.09, 0.05], "900 K": [-0.56, -0.38, -0.2, 0.0]}, "conductivity_mass_in_electron_masses": {"300 K": [2.0, 2.0, 2.1, 2.2], "600 K": [2.3, 2.3, 2.3, 2.4], "900 K": [2.6, 2.6, 2.6, 2.7]}, "seebeck_mass_in_electron_masses": {"300 K": [4.1, 4.1, 4.3, 4.9], "600 K": [4.8, 4.8, 4.8, 5.0], "900 K": [5.0, 5.0, 5.0, 5.1]}, "highest_power_factor_over_relaxation_time_1e10_W_per_m_K2_s": {"300 K": 21, "600 K": 48, "900 K": 67}, "doping_at_that_power_factor_per_cm3": {"300 K": 9e+20, "600 K": 1e+21, "900 K": 1e+21}, "seebeck_coefficient_at_that_power_factor_microvolt_per_K": {"300 K": 134, "600 K": 204, "900 K": 255}, "gap_of_these_bands_eV": 7.49}, "ground_state": {"method": "r²SCAN", "program": "dft", "energy_above_hull_meV_per_atom": 89, "magnetic_order": "none"}, "notes_on_the_results": {"notes": ["The bands are r²SCAN's, corrected by a fit to HSE06's own levels at 70 k-points. Near the edges the fit misses a point that is left out of it by about 2 meV, on average.", "The bands have a gap of 7.49 eV, against a gap of 6.58 eV in r²SCAN with spin–orbit coupling.", "Within 0.3 eV of their top, the valence bands have maxima at Γ (one valley), at Γ (one valley, 0.06 eV lower), at the zone-boundary point k = (0, 0, 0.5) (one valley, 0.09 eV lower), at Γ (one valley, 0.18 eV lower) and further off at other points. Here k is in the reciprocal axes of the conventional cell. Valleys with a barrier of under 15 meV between them count as one.", "The highest power factor is sought among the dopings of 10¹⁷ to 10²¹ per cm³ that give the coefficient the carriers' own sign, and leave the Fermi level within 0.5 eV of the gap. At 600 and 900 K it is still rising at one of those limits.", "The remaining notes are on the crystal's structure and ground state.", "The crystal lies 89 meV per atom above another structure of this formula, a measured one (COD 4121514) in space group Fm-3m."], "on_the_method": {"known_error": "In our only tests with gaps over 1 eV in r²SCAN, on three oxides and TiCoSb, whose gaps reach 2.2 eV, it fell short of all 14 measured coefficients, typically by a third."}}, "run_times": {"this_property": ["r²SCAN+SOC single point with band energies, 5 runs (12 atoms, 108 k-points): from 5 s (bands at 15 k-points) to 9 s (bands at 111 k-points) on 16 vCPUs, summing to 33 s.", "Gaussian-process model of a hybrid's correction to the bands, 3 runs: 1 to 2 s each on 4 vCPUs (Intel Xeon), summing to 5 s.", "HSE06+SOC single point with band energies, 2 runs (12 atoms, 72 k-points, light settings): 29 s (bands at 28 k-points) and 34 s (bands at 20 k-points) on 16 vCPUs (AMD EPYC).", "BoltzTraP2, band interpolation and Boltzmann transport (12 atoms, 10 bands, 199 irreducible k-points): 13 s on 4 vCPUs (Intel Xeon).", "BoltzTraP2, band interpolation and search for valleys (12 atoms, 10 bands, 199 irreducible k-points): 6 s on 4 vCPUs (Intel Xeon).", "Together these used 27 vCPU-minutes."]}}